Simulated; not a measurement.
{"formula": "Ga2O3", "crystal": "α-Ga2O3", "space_group": "R-3c", "property": "how much a point defect lowers the lattice thermal conductivity", "of": {"defect": "B on Ga's site", "site": "12c (0, 0, 0.1448)", "charge": 0, "unpaired_electrons": 0, "guest's_distance_from_that_site_in_r²SCAN_Å": 0.84, "masses_amu": {"B": 10.8, "Ga": 69.7}, "1e20_per_cm3_as_percent_of_the_atoms": 0.097}, "series": ["Defects on Ga's site in α-Ga2O3, at a charge of 0, as scatterers of heat", "B on Ga's site in α-Ga2O3, at each charge, as a scatterer of heat", "B on Ga's site in different crystals, at a charge of 0, as a scatterer of heat"], "method": {"programs": "VASP 6.6.1 for the forces, phono3py 4.13 for three-phonon scattering and the Boltzmann equation, FourPhonon 1.3 for four-phonon scattering, and our own scripts for the sum over the three lowest branches, isotope scattering (by Tamura's formula), relaxations, force constants and T-matrix", "steps": ["The defect's spin and starting structure were taken from a separate search of ours in VASP, among several structures. By that search's energies in r²SCAN, set against HSE06's band edges, this is its stable charge for Fermi levels from 1.41 to 4.64 eV above the valence-band top, in a gap of 4.64 eV.", "It was relaxed in r²SCAN in supercells of 80 and 160 sites, and from r²SCAN's structure in HSE06 and in PBEsol in 80, each at that method's own lattice constants. Its distances and stretching constants are given for the large supercell in r²SCAN, and for the small one in the other two.", "In each of those, force constants were calculated for the guest and its first neighbours, and for any far-moved or spin-bearing atoms and their neighbours, by moves of ±0.02 Å, with symmetry used for equivalent atoms. In r²SCAN's small supercell that was done for the nearest 17 atoms, out to about the second neighbours, and every method takes the outer ones' part from there. HSE06 and PBEsol take the change from the small supercell to the large one from r²SCAN. Further out, to about 8 Å, the change in the force constants comes from the defect's strain and the pure crystal's third-order constants.", "Each phonon's rate of scattering is the T-matrix's, which holds to all orders for one defect in an endless crystal (after Mingo and others, 2010). It's averaged over the defect's orientations, multiplied by the concentration, and added to the phonon's other rates. A rate that is given for a frequency is a weighted mean over the phonons within about 12% of it, each scaled to it as the fourth power (or within about 20% and as the square, for the pure crystal's). So near a sharp resonance it can be far from the rate at that very frequency. Mass and bonds interfere, so their separate parts don't add up to the whole. A resonance here is a frequency at which one scattering channel's phase shift rises through an odd multiple of π/2, where that channel scatters as strongly as it can. It may be sharp or very broad, and is counted only if the shift goes on by at least 0.1π before it falls back. The shifts are found with the crystal's spectrum smoothed over about 0.2% of its highest frequency, so a resonance that needs a sharper feature of that spectrum, such as a flat band's edge, isn't counted. In 200 tests on coarser grids of frequencies and wavevectors, 96% gave the same result within 3%. In the others the lowest resonance moved by up to 60%, or was found on only one grid.", "The pure crystal was relaxed in each method, at 0 K and with no thermal expansion. HSE06's was relaxed in r²SCAN with the hybrid's change in the forces and stress added, as found in a supercell of 80 atoms.", "Its harmonic force constants come from moving each atom by ±0.02 Å, in r²SCAN in a supercell of 160 atoms. HSE06's and PBEsol's are those, plus the method's own difference from r²SCAN in 80 atoms. Each supercell has one k-point, away from Γ, and a cutoff of 420 eV. The dipoles' long-range part has VASP's Born charges in PBEsol, and the electronic permittivity in r²SCAN from our DFT code. It's multiplied by 1.05 in HSE06 and 0.90 in PBEsol, as fitted to their distant force constants.", "Its third- and fourth-order constants were fitted to the forces in small, randomly shaken supercells, in r²SCAN and in PBEsol. HSE06 has no fit of its own. It takes r²SCAN's, with the third order multiplied by 0.96, the ratio of the two methods' cubic forces in one shaken supercell.", "The conductivity is the lattice's alone, with three-phonon, four-phonon and natural isotope scattering, and is a mean over directions unless one is named. Relaxation times were summed over a mesh of 2,535 wavevectors, except in the three lowest branches, which our own script summed over 6,000 distinct ones that crowd towards Γ. There the three- and four-phonon rates are interpolated, with the three-phonon ones near Γ calculated on meshes two and four times as fine. For longer waves than were calculated, both are taken to fall as the square of the frequency. What the full solution of the Boltzmann equation adds to the relaxation times' result was taken from a mesh of 441 wavevectors, and the tunnelling between branches was added."], "known_error": "This method missed our pass mark against measurements at 300 K. For 11 impurities that give few free carriers, r²SCAN's added thermal resistivity is typically off by a factor of 1.6, either way, where the mark was 1.5. The worst three are off by 2.5 to 3, and the conductivity itself typically by 22%. Of 21 pairs of their samples that differ clearly, 15 are in the right order. A twelfth impurity gave no result. No oxide is in that check. The change in the force constants is cut off beyond the nearest atoms, in every method alike. Against r²SCAN's own forces for a frozen sound wave, on ten dopants, that put the bonds' part of the scattering off by about 10% in the middle of the acoustic band, and by a typical factor of 1.5 (2.7 at worst) at the lowest frequencies tested, either way. Against published calculations of 12 defects, r²SCAN's added resistivity is within 40% for nine. For three shallow dopants it's about two to four times smaller than theirs, which we haven't explained."}, "results": {"r²SCAN": {"mean_conductivity_at_300_K_W_per_m_K": {"pure": 16.2, "1e17 per cm³": 16.2, "1e18 per cm³": 16.1, "1e19 per cm³": 15.9, "1e20 per cm³": 13.7, "1e21 per cm³": 8.11}, "defects_per_cm3_that_lower_it_by": {"a tenth": 5.9e+19, "half": "over 1e21"}, "with_1e20_defects_per_cm3": {"fall_at_300_K_percent": 15, "added_thermal_resistivity_at_300_K_m_K_per_kW": 11, "conductivity_at_300_K_with_part_of_the_scattering_W_per_m_K": {"the change of mass alone": 15.7, "the change of the bonds alone": 13.6}, "other_conductivities_W_per_m_K": {"across c, at 300 K": {"pure": 16.4, "with_defects": 14.1}, "along c, at 300 K": {"pure": 15.7, "with_defects": 13.1}, "at 200 K": {"pure": 28.0, "with_defects": 21.4}, "at 400 K": {"pure": 11.6, "with_defects": 10.3}, "at 600 K": {"pure": 7.45, "with_defects": 6.96}, "with boundaries that limit free paths to 20 nm, at 300 K": {"pure": 5.98, "with_defects": 5.23}, "with boundaries that limit free paths to 100 nm, at 300 K": {"pure": 9.24, "with_defects": 7.73}, "with boundaries that limit free paths to 1000 nm, at 300 K": {"pure": 13.1, "with_defects": 10.9}}, "below_which_half_of_the_heat_is_carried_by_relaxation_times_at_300_K": {"frequency_THz": {"pure": 2.6}, "free_path_nm": {"pure": 65}}, "mean_scattering_rates_of_phonons_at_300_K_per_ns": {"1.5 THz": {"by_the_defects": 2.5, "by_their_mass_alone": 0.16, "by_their_bonds_alone": 2.4, "in_the_pure_crystal": 40}, "2 THz": {"by_the_defects": 9.0, "by_their_mass_alone": 0.49, "by_their_bonds_alone": 9.1, "in_the_pure_crystal": 70}, "3 THz": {"by_the_defects": 92, "by_their_mass_alone": 2.5, "by_their_bonds_alone": 110, "in_the_pure_crystal": 180}, "4 THz": {"by_the_defects": 110, "by_their_mass_alone": 11, "by_their_bonds_alone": 110, "in_the_pure_crystal": 370}, "6 THz": {"by_the_defects": 120, "by_their_mass_alone": 50, "by_their_bonds_alone": 120, "in_the_pure_crystal": 420}, "8 THz": {"by_the_defects": 140, "by_their_mass_alone": 61, "by_their_bonds_alone": 150, "in_the_pure_crystal": 850}}}, "lowest_resonance": {"frequency_THz": 3.4}, "the_guest's_neighbours": [{"to": "3 O", "distance_Å": 1.41, "stretching_constant_eV_per_Å2": 16.6}, {"to": "3 O", "distance_Å": 2.86, "stretching_constant_eV_per_Å2": -1.0}], "Ga's_neighbours_in_the_pure_crystal": [{"to": "3 O", "distance_Å": 1.93, "stretching_constant_eV_per_Å2": 6.8}, {"to": "3 O", "distance_Å": 2.07, "stretching_constant_eV_per_Å2": 1.5}], "principal_stiffnesses_against_moving_that_atom_alone_eV_per_Å2": {"B": [15.1, 39.5, 39.5], "Ga in the pure crystal": [15.2, 19.5, 19.5]}}, "HSE06": {"mean_conductivity_at_300_K_W_per_m_K": {"pure": 14.6, "1e17 per cm³": 14.6, "1e18 per cm³": 14.5, "1e19 per cm³": 14.3, "1e20 per cm³": 12.3, "1e21 per cm³": 7.26}, "defects_per_cm3_that_lower_it_by": {"a tenth": 5.7e+19, "half": 9.9e+20}, "with_1e20_defects_per_cm3": {"fall_at_300_K_percent": 15, "added_thermal_resistivity_at_300_K_m_K_per_kW": 13, "conductivity_at_300_K_with_part_of_the_scattering_W_per_m_K": {"the change of mass alone": 14.2, "the change of the bonds alone": 12.2}, "other_conductivities_W_per_m_K": {"across c, at 300 K": {"pure": 14.7, "with_defects": 12.5}, "along c, at 300 K": {"pure": 14.4, "with_defects": 11.9}, "at 200 K": {"pure": 24.8, "with_defects": 18.9}, "at 400 K": {"pure": 10.4, "with_defects": 9.29}, "at 600 K": {"pure": 6.83, "with_defects": 6.36}, "with boundaries that limit free paths to 20 nm, at 300 K": {"pure": 5.68, "with_defects": 4.98}, "with boundaries that limit free paths to 100 nm, at 300 K": {"pure": 8.57, "with_defects": 7.18}, "with boundaries that limit free paths to 1000 nm, at 300 K": {"pure": 11.9, "with_defects": 9.85}}, "below_which_half_of_the_heat_is_carried_by_relaxation_times_at_300_K": {"frequency_THz": {"pure": 2.6}, "free_path_nm": {"pure": 58}}, "mean_scattering_rates_of_phonons_at_300_K_per_ns": {"1.5 THz": {"by_the_defects": 3.4, "by_their_mass_alone": 0.16, "by_their_bonds_alone": 3.3, "in_the_pure_crystal": 47}, "2 THz": {"by_the_defects": 13, "by_their_mass_alone": 0.51, "by_their_bonds_alone": 13, "in_the_pure_crystal": 82}, "3 THz": {"by_the_defects": 130, "by_their_mass_alone": 2.6, "by_their_bonds_alone": 150, "in_the_pure_crystal": 220}, "4 THz": {"by_the_defects": 120, "by_their_mass_alone": 12, "by_their_bonds_alone": 120, "in_the_pure_crystal": 420}, "6 THz": {"by_the_defects": 120, "by_their_mass_alone": 49, "by_their_bonds_alone": 120, "in_the_pure_crystal": 470}, "8 THz": {"by_the_defects": 150, "by_their_mass_alone": 57, "by_their_bonds_alone": 150, "in_the_pure_crystal": 980}}}, "lowest_resonance": {"frequency_THz": 3.2}, "the_guest's_neighbours": [{"to": "3 O", "distance_Å": 1.41, "stretching_constant_eV_per_Å2": 17.9}, {"to": "3 O", "distance_Å": 2.87, "stretching_constant_eV_per_Å2": -1.0}], "Ga's_neighbours_in_the_pure_crystal": [{"to": "3 O", "distance_Å": 1.92, "stretching_constant_eV_per_Å2": 6.3}, {"to": "3 O", "distance_Å": 2.08, "stretching_constant_eV_per_Å2": 1.1}], "principal_stiffnesses_against_moving_that_atom_alone_eV_per_Å2": {"B": [15.5, 41.9, 41.9], "Ga in the pure crystal": [14.7, 19.1, 19.1]}}, "PBEsol": {"mean_conductivity_at_300_K_W_per_m_K": {"pure": 15.1, "1e17 per cm³": 15.1, "1e18 per cm³": 15.1, "1e19 per cm³": 14.8, "1e20 per cm³": 12.8, "1e21 per cm³": 7.61}, "defects_per_cm3_that_lower_it_by": {"a tenth": 5.9e+19, "half": "over 1e21"}, "with_1e20_defects_per_cm3": {"fall_at_300_K_percent": 15, "added_thermal_resistivity_at_300_K_m_K_per_kW": 12, "conductivity_at_300_K_with_part_of_the_scattering_W_per_m_K": {"the change of mass alone": 14.6, "the change of the bonds alone": 12.7}, "other_conductivities_W_per_m_K": {"across c, at 300 K": {"pure": 15.4, "with_defects": 13.2}, "along c, at 300 K": {"pure": 14.4, "with_defects": 12.0}, "at 200 K": {"pure": 26.0, "with_defects": 20.0}, "at 400 K": {"pure": 10.8, "with_defects": 9.61}, "at 600 K": {"pure": 6.99, "with_defects": 6.53}, "with boundaries that limit free paths to 20 nm, at 300 K": {"pure": 5.72, "with_defects": 5.01}, "with boundaries that limit free paths to 100 nm, at 300 K": {"pure": 8.75, "with_defects": 7.34}, "with boundaries that limit free paths to 1000 nm, at 300 K": {"pure": 12.3, "with_defects": 10.2}}, "below_which_half_of_the_heat_is_carried_by_relaxation_times_at_300_K": {"frequency_THz": {"pure": 2.5}, "free_path_nm": {"pure": 62}}, "mean_scattering_rates_of_phonons_at_300_K_per_ns": {"1.5 THz": {"by_the_defects": 2.9, "by_their_mass_alone": 0.18, "by_their_bonds_alone": 2.9, "in_the_pure_crystal": 43}, "2 THz": {"by_the_defects": 11, "by_their_mass_alone": 0.56, "by_their_bonds_alone": 11, "in_the_pure_crystal": 75}, "3 THz": {"by_the_defects": 110, "by_their_mass_alone": 2.9, "by_their_bonds_alone": 130, "in_the_pure_crystal": 200}, "4 THz": {"by_the_defects": 100, "by_their_mass_alone": 13, "by_their_bonds_alone": 100, "in_the_pure_crystal": 380}, "6 THz": {"by_the_defects": 110, "by_their_mass_alone": 48, "by_their_bonds_alone": 120, "in_the_pure_crystal": 420}, "8 THz": {"by_the_defects": 140, "by_their_mass_alone": 50, "by_their_bonds_alone": 130, "in_the_pure_crystal": 940}}}, "lowest_resonance": {"frequency_THz": 3.2}, "the_guest's_neighbours": [{"to": "3 O", "distance_Å": 1.42, "stretching_constant_eV_per_Å2": 16.8}, {"to": "3 O", "distance_Å": 2.85, "stretching_constant_eV_per_Å2": -0.9}], "Ga's_neighbours_in_the_pure_crystal": [{"to": "3 O", "distance_Å": 1.93, "stretching_constant_eV_per_Å2": 6.1}, {"to": "3 O", "distance_Å": 2.08, "stretching_constant_eV_per_Å2": 1.3}], "principal_stiffnesses_against_moving_that_atom_alone_eV_per_Å2": {"B": [13.1, 38.9, 38.9], "Ga in the pure crystal": [13.8, 18.0, 18.0]}}}, "agreement": "At 300 K, 1e20 of these defects per cm³ lower the mean conductivity by 15% in r²SCAN, 15% in HSE06 and 15% in PBEsol. So the methods agree closely on the added resistivity, whose largest value is 1.14 times the smallest. Beside that of the Ga that it replaces, the guest's mean stiffness is 74% higher in r²SCAN, 88% higher in HSE06 and 83% higher in PBEsol. In every method the change of the bonds alone scatters more than that of mass. The lowest resonance is at 3.4 THz in r²SCAN, 3.2 THz in HSE06 and 3.2 THz in PBEsol.", "structure": {"host": {"cell_in_Å": {"r²SCAN": {"a": 4.996, "c": 13.465}, "HSE06": {"a": 4.986, "c": 13.454}, "PBEsol": {"a": 5.004, "c": 13.452}}, "sites_in_r²SCAN": [["Ga", "12c", 0.0, 0.0, 0.1448], ["O", "18e", 0.3033, 0.0, 0.25]], "starting_structure": "a measured one from the Crystallography Open Database"}, "the_guest's_place_in_r²SCAN_as_fractions_of_the_cell": [0.0, 0.0, 0.083], "nearby_atoms_in_r²SCAN_in_Å_from_the_guest_with_x_along_a_and_y_in_the_plane_of_a_and_b": [["B", 0.0, 0.0, 0.0], ["O", 0.75, 1.19, -0.05], ["O", -1.41, 0.06, -0.05], ["O", 0.66, -1.25, -0.05], ["O", 1.6, -0.01, 2.37], ["O", -0.79, 1.39, 2.37], ["O", -0.81, -1.38, 2.37], ["O", -0.97, -1.46, -2.28], ["O", -0.78, 1.57, -2.28], ["O", 1.75, -0.11, -2.28], ["Ga", -2.47, -1.45, -0.84], ["Ga", -0.02, 2.86, -0.84], ["Ga", 2.48, -1.41, -0.84], ["Ga", 0.0, 0.0, -3.13], ["Ga", -2.4, 1.45, 1.48], ["Ga", -0.06, -2.8, 1.48], ["Ga", 2.46, 1.35, 1.48], ["O", -1.74, 2.72, 0.0], ["O", 3.23, 0.14, 0.0], ["O", -1.49, -2.87, 0.0], ["Ga", -2.51, 1.48, -1.45], ["Ga", -0.03, -2.91, -1.45], ["Ga", 2.53, 1.43, -1.45]]}, "notes": {"on all the methods": ["These values are for this defect alone, spread at random, with no clusters or precipitates. The higher concentrations may be far more than the crystal can dissolve.", "In r²SCAN the guest has moved 0.8 Å off the site of the Ga that it replaces, so it isn't a plain substitution.", "Spin–orbit coupling is left out.", "In r²SCAN, the added resistivity at 1e20 per cm³ changes by 1.2% without the finest mesh of wavevectors, by relaxation times, and by 17% if the second neighbours' own force constants come from the strain alone. So the change in the bonds reaches far, and some of it probably lies beyond the atoms that were moved.", "One of the pure crystal's shear moduli can be found from its long waves in two ways, which elasticity requires to agree. As speeds of sound, they differ by 13% in r²SCAN, probably from errors in the supercell's most distant force constants. ", "The pure crystal's own force constants and scattering rates were calculated once beforehand, in 842 core-hours, which the runs below leave out."]}, "run_times": ["r²SCAN relaxation in VASP (80 atoms): 827 s on 16 vCPUs (AMD EPYC).", "r²SCAN force constants in VASP, 2 runs (80 atoms): 1,785 to 3,994 s each on 16 vCPUs (AMD EPYC, Intel Xeon).", "the change in the force constants, and the supercell's stability, 4 runs: 1 to 2 s each on 4 vCPUs (AMD EPYC, Intel Xeon).", "r²SCAN relaxation in VASP, 2 runs (160 atoms): 685 to 2,084 s each on 32 vCPUs (AMD EPYC).", "r²SCAN force constants in VASP, 3 runs (160 atoms): 1,721 to 3,195 s each on 32 vCPUs (AMD EPYC, Intel Xeon).", "the T-matrix, and the Boltzmann equation in phono3py, 3 runs: 181 to 254 s each on 16 vCPUs (AMD EPYC, Intel Xeon).", "the scattering's phase shifts, for any resonances, 3 runs: 72 to 98 s each on 16 vCPUs (AMD EPYC).", "HSE06 relaxation in VASP (80 atoms): 1,334 s on 32 vCPUs (Intel Xeon).", "HSE06 force constants in VASP, 3 runs (80 atoms): 1,763 to 2,183 s each on 32 vCPUs (AMD EPYC).", "PBEsol relaxation in VASP (80 atoms): 324 s on 16 vCPUs (AMD EPYC).", "PBEsol force constants in VASP (80 atoms): 1,178 s on 16 vCPUs (AMD EPYC)."]}